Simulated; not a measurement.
{"layers_of": "Si", "formula": "Si", "series": "Only the coverage changes.", "face": "Mo(111)", "about": "Part of a network of reactions for the thermal atomic layer deposition of Mo on itself. The slab was cut from the crystal at rev-vdW-DF2's lattice (a = 3.149 Å), and is 9.7 Å thick, with its lowest 50% of atoms held. In rev-vdW-DF2 its surface energy is 8% above that of the lowest face that was tried, (110). In rev-vdW-DF2's tests of this slab with Cl, CO and an adatom, a finer k-mesh than the energies' moved an energy of adsorption by up to 0.03 eV (1.5%), a wider cell (where the site was the same) by 0.010 eV (0.6%), and more held layers by 0.06 eV (3.7%), where the percentages are of those energies' mean size.", "method": "Plane-wave PAW DFT in our DFT code. rev-vdW-DF2 made the structures and vibrations, from starts that learned potentials proposed, and r²SCAN+rVV10, optB88-vdW and RPBE are single points on those structures. optB88-vdW is close kin to rev-vdW-DF2, so their agreement shows little. RPBE has no dispersion, so it binds large fragments too weakly, to the slab and to each other. A star marks what is adsorbed. Energies are electronic, with no zero-point energy unless they say so. PET-MAD ran with D3 dispersion. The slab is Mo84, with its lowest 42 atoms held, in a cell of 1.20 nm² by 27.5 Å, with a dipole correction. Its k-mesh is 2×2 shifted for structures and 3×3 shifted for energies, which are extrapolated from a Gaussian smearing of 0.2 eV. Each energy had a search for lower electronic states. rev-vdW-DF2's also tested for a magnet, and the other methods have spin only where it found one. Each layer is the lowest that was found with every copy whole and touching the slab, and with no atom of the slab over about 1.8 Å from its site. It has to repeat with the cell, so an order that doesn't fit is missed. Copies may not come within bonding distance, of about 1.25 single bonds, except by metal, Si or B atoms, or as bare P. Nothing here tests a layer against breaking up, or against a compound of the film.", "known_errors": ["Against 9 binding energies of H, O and small molecules on Ru, Rh and Ir, derived from measurements, the mean absolute error was 0.33 eV (29% of the mean size) in rev-vdW-DF2, 0.49 (43%) in r²SCAN+rVV10, 0.33 (29%) in optB88-vdW and 0.29 (25%) in RPBE. In rev-vdW-DF2, all of them were too strong. RPBE's error is mostly that of NH₃ and two alkanes, which it binds too weakly or not at all. In rev-vdW-DF2, 7 differences between them of over 0.2 eV (0.61 on average) were 25% off, and 100% had the right sign. So rev-vdW-DF2 missed our pass mark (0.2 eV and 25%, with differences under 50% off and 85% right in sign). Trends between faces are barely tested. No measured case had a halogen, a precursor or a large ligand, or was on Mo or a compound.", "Against the 7 densest layers seen in vacuum on Ru and Rh, the mean absolute error was 0.10 of a layer (17% of the mean size) in rev-vdW-DF2, 0.14 (23%) in r²SCAN+rVV10, 0.10 (17%) in optB88-vdW and 0.08 (14%) in RPBE. Ours end where one more molecule binds by under 30 kT, partly at assumed temperatures, and Cl's and Br's were 56% and 31% too dense in rev-vdW-DF2, though slow sticking may limit the measured ones. Against 2 measured falls of binding with coverage on Ru, the mean absolute error was 0.18 eV (41% of the mean size) in rev-vdW-DF2, 0.15 (34%) in r²SCAN+rVV10, 0.18 (40%) in optB88-vdW and 0.07 (16%) in RPBE. So rev-vdW-DF2 met our pass mark (20% in the layers, and 0.2 eV and 50% in the falls). No measured case was of a large ligand, or on Mo or a compound.", "For 42 random fragments and faces, a search twice as long from another seed differed by 0.010 eV a copy on average over 216 counts (4% of their mean change with coverage), and 0.24 at worst, where no atom of the slab had moved by over 0.8 Å. Where one had, it was 0.037 eV a copy on average over 69 counts (11% of their mean change with coverage), and 0.23 at worst.", "In 54 random cases with no spin in the narrower cells, VASP's r²SCAN+rVV10 gave the changes in a copy's mean energy with coverage within 0.011 eV of this program's on average (2.4% of their mean size), and 0.05 eV at worst."], "search": "At each count the learned potential PET-MAD began 64 to 96 relaxations, of ordered and random arrangements and of changes to the lowest. Another learned potential also ranked the lowest, with short anneals. DFT relaxed up to 4 of each count, and a lower one may exist.", "reaction": "SiH4(g) → Si* + 2 H2(g)", "how_to_read": "A further copy's energy is the mean for those added since the row before. Structures have z from the clean slab's highest atom. Only the last listed copy vibrates, with everything else still, and it needn't be a typical one.", "clean_face_in_rev-vdW-DF2": {"sides_Å": [[11.78, 0.0], [-5.89, 10.2]], "repeats_of_its_smallest_cell": 7, "work_function_eV": 4.27, "highest_atoms_Å": "Mo 2.52 6.31 -1.44; Mo 5.88 3.40 -1.44; Mo 9.25 0.48 -1.44; Mo -1.69 4.86 -1.44; Mo 1.68 1.94 -1.44; Mo -0.85 9.23 -1.44; Mo 6.72 7.77 -1.44; Mo -0.01 6.80 -0.72; Mo 3.36 3.88 -0.72; Mo 6.73 0.97 -0.72; Mo 7.57 5.34 -0.72; Mo -0.85 2.43 -0.72; Mo -3.37 9.71 -0.72; Mo 4.20 8.26 -0.72; Mo 1.67 8.74 0.00; Mo 5.04 5.83 0.00; Mo 8.41 2.91 0.00; Mo -2.53 7.28 0.00; Mo 0.83 4.37 0.00; Mo 4.20 1.45 0.00; Mo -0.01 0.00 0.00"}, "layers": [{"copies": 1, "per_nm²": 0.8, "each_further_copy_eV": {"rev-vdW-DF2": -1.89, "r²SCAN+rVV10": -2.07, "optB88-vdW": -1.71, "RPBE": -1.67, "range": "0.40 eV, 22% of their mean size (0.36 eV without RPBE)", "signs": "agree"}, "in_rev-vdW-DF2": {"copies_by_their_bonds": {"Si to 7 Mo": 1}, "bonds_to_the_slab_Å": {"Si–Mo": "2.50 to 2.96"}, "mean_bader_charge_e": -0.48, "work_function_eV": 4.37, "largest_move_of_a_slab_atom_Å": 0.24, "the_last_copy's_wavenumbers_cm-1": "185 186 294", "structure_Å": "Si 10.09 4.85 0.82"}}, {"copies": 3, "per_nm²": 2.5, "each_further_copy_eV": {"rev-vdW-DF2": -1.92, "r²SCAN+rVV10": -2.06, "optB88-vdW": -1.74, "RPBE": -1.66, "range": "0.40 eV, 22% of their mean size (0.32 eV without RPBE)", "signs": "agree"}, "mean_of_all_copies_eV": {"rev-vdW-DF2": -1.91, "r²SCAN+rVV10": -2.06, "optB88-vdW": -1.73, "RPBE": -1.66}, "in_rev-vdW-DF2": {"copies_by_their_bonds": {"Si to 7 Mo": 3}, "bonds_to_the_slab_Å": {"Si–Mo": "2.51 to 2.96"}, "to_the_nearest_other_copy_Å": "4.40", "mean_bader_charge_e": -0.45, "work_function_eV": 4.64, "largest_move_of_a_slab_atom_Å": 0.24, "the_last_copy's_wavenumbers_cm-1": "183 197 286", "structure_Å": "Si -1.70 4.88 0.84; Si -0.87 9.21 0.84; Si 6.75 7.76 0.84"}}, {"copies": 7, "per_nm²": 5.8, "each_further_copy_eV": {"rev-vdW-DF2": -2.16, "r²SCAN+rVV10": -2.24, "optB88-vdW": -1.97, "RPBE": -1.83, "range": "0.41 eV, 20% of their mean size (0.27 eV without RPBE)", "signs": "agree"}, "mean_of_all_copies_eV": {"rev-vdW-DF2": -2.05, "r²SCAN+rVV10": -2.16, "optB88-vdW": -1.87, "RPBE": -1.76}, "in_rev-vdW-DF2": {"copies_by_their_bonds": {"Si to 7 Mo": 7}, "bonds_to_the_slab_Å": {"Si–Mo": "2.52 to 2.91"}, "to_the_nearest_other_copy_Å": "4.45", "mean_bader_charge_e": -0.41, "work_function_eV": 5.23, "largest_move_of_a_slab_atom_Å": 0.24, "the_last_copy's_wavenumbers_cm-1": "201 201 283", "structure_Å": "Si 2.52 6.32 0.86; Si 5.88 3.41 0.86; Si 9.25 0.49 0.86; Si 6.72 7.78 0.86; Si -1.69 4.86 0.86; Si 1.68 1.95 0.86; Si -0.85 9.24 0.86"}}, {"copies": 8, "per_nm²": 6.7, "each_further_copy_eV": {"rev-vdW-DF2": -0.5, "r²SCAN+rVV10": -0.46, "optB88-vdW": -0.3, "RPBE": -0.29, "range": "0.21 eV, 54% of their mean size (0.20 eV without RPBE)", "signs": "agree"}, "mean_of_all_copies_eV": {"rev-vdW-DF2": -1.86, "r²SCAN+rVV10": -1.95, "optB88-vdW": -1.67, "RPBE": -1.58}, "in_rev-vdW-DF2": {"copies_by_their_bonds": {"Si to 7 Mo": 7, "Si to 4 Mo": 1}, "bonds_to_the_slab_Å": {"Si–Mo": "2.52 to 3.09"}, "to_the_nearest_other_copy_Å": "2.78 to 4.41", "contacts_of_bonding_length_between_copies": {"Si–Si": 3}, "mean_bader_charge_e": -0.35, "work_function_eV": 5.22, "largest_move_of_a_slab_atom_Å": 0.26, "the_last_copy_is_bonded": "Si to 7 Mo", "the_last_copy's_wavenumbers_cm-1": "202 205 283", "structure_Å": "Si 1.65 1.99 0.86; Si -0.01 6.80 1.80; Si -1.72 4.82 0.88; Si 6.77 7.78 0.86; Si 9.22 0.45 0.86; Si -0.86 9.29 0.88; Si 2.57 6.31 0.88; Si 5.88 3.41 0.86"}}, {"copies": 10, "per_nm²": 8.3, "each_further_copy_eV": {"rev-vdW-DF2": -0.5, "r²SCAN+rVV10": -0.5, "optB88-vdW": -0.34, "RPBE": -0.23, "range": "0.27 eV, 69% of their mean size (0.16 eV without RPBE)", "signs": "agree"}, "mean_of_all_copies_eV": {"rev-vdW-DF2": -1.59, "r²SCAN+rVV10": -1.66, "optB88-vdW": -1.4, "RPBE": -1.31}, "in_rev-vdW-DF2": {"copies_by_their_bonds": {"Si to 7 Mo": 5, "Si to 6 Mo": 2, "Si to 3 Mo": 2, "Si to 4 Mo": 1}, "bonds_to_the_slab_Å": {"Si–Mo": "2.43 to 3.16"}, "to_the_nearest_other_copy_Å": "2.25 to 4.10", "contacts_of_bonding_length_between_copies": {"Si–Si": 6}, "mean_bader_charge_e": -0.27, "work_function_eV": 4.99, "largest_move_of_a_slab_atom_Å": 0.29, "the_last_copy_is_bonded": "Si to 4 Mo", "the_last_copy's_wavenumbers_cm-1": "97 104 231", "structure_Å": "Si -1.66 4.84 0.89; Si 9.25 0.55 0.86; Si 1.68 2.35 0.95; Si 5.82 3.29 0.89; Si 2.61 6.34 0.85; Si -0.42 9.32 0.98; Si -2.46 9.02 1.98; Si 6.69 7.78 0.89; Si 1.74 0.30 1.97; Si 7.63 5.17 1.79"}}, {"copies": 14, "per_nm²": 11.6, "each_further_copy_eV": {"rev-vdW-DF2": -0.49, "r²SCAN+rVV10": -0.42, "optB88-vdW": -0.34, "RPBE": -0.19, "range": "0.30 eV, 83% of their mean size (0.15 eV without RPBE)", "signs": "agree"}, "mean_of_all_copies_eV": {"rev-vdW-DF2": -1.27, "r²SCAN+rVV10": -1.31, "optB88-vdW": -1.1, "RPBE": -0.99}, "in_rev-vdW-DF2": {"copies_by_their_bonds": {"Si to 3 Mo": 6, "Si to 6 Mo": 3, "Si to 7 Mo": 2, "Si to 4 Mo": 2, "Si to 2 Mo": 1}, "bonds_to_the_slab_Å": {"Si–Mo": "2.47 to 3.17"}, "to_the_nearest_other_copy_Å": "2.29 to 2.62", "contacts_of_bonding_length_between_copies": {"Si–Si": 13}, "mean_bader_charge_e": -0.17, "work_function_eV": 4.86, "largest_move_of_a_slab_atom_Å": 0.3, "the_last_copy_is_bonded": "Si to 2 Mo", "the_last_copy's_wavenumbers_cm-1": "163 230 302", "structure_Å": "Si 2.45 6.36 0.89; Si -0.60 8.92 0.96; Si -1.39 4.91 0.96; Si 2.46 3.50 2.00; Si -2.40 9.88 2.03; Si 8.32 4.81 2.00; Si 6.91 6.56 1.58; Si -4.40 8.83 1.61; Si 4.68 3.97 1.69; Si 9.40 0.59 0.94; Si 4.15 8.15 1.75; Si 1.45 1.72 0.91; Si 6.34 2.43 1.41; Si 7.28 0.37 2.05"}}, {"copies": 17, "per_nm²": 14.1, "each_further_copy_eV": {"rev-vdW-DF2": -0.36, "r²SCAN+rVV10": -0.26, "optB88-vdW": -0.18, "RPBE": -0.12, "range": "0.24 eV, 104% of their mean size (0.18 eV without RPBE)", "signs": "agree"}, "mean_of_all_copies_eV": {"rev-vdW-DF2": -1.11, "r²SCAN+rVV10": -1.12, "optB88-vdW": -0.94, "RPBE": -0.83}, "in_rev-vdW-DF2": {"copies_by_their_bonds": {"Si to 3 Mo": 8, "Si to 7 Mo": 4, "Si to 1 Mo": 2, "Si to 4 Mo": 2, "Si to 2 Mo": 1}, "bonds_to_the_slab_Å": {"Si–Mo": "2.47 to 3.18"}, "to_the_nearest_other_copy_Å": "2.28 to 2.54", "contacts_of_bonding_length_between_copies": {"Si–Si": 22}, "mean_bader_charge_e": -0.14, "work_function_eV": 4.78, "largest_move_of_a_slab_atom_Å": 0.33, "the_last_copy_is_bonded": "Si to 3 Mo", "the_last_copy's_wavenumbers_cm-1": "212 244 397", "structure_Å": "Si 5.69 6.76 2.85; Si -1.53 3.62 1.77; Si 9.23 0.63 0.95; Si -2.21 9.15 1.80; Si 2.67 6.16 0.87; Si 6.71 7.91 0.93; Si -0.05 9.86 1.41; Si 0.87 7.07 2.06; Si 6.79 1.72 2.07; Si 4.22 4.83 2.42; Si -1.06 5.87 1.53; Si 2.61 3.04 1.60; Si -3.80 10.79 1.68; Si 7.69 5.59 1.80; Si 4.19 8.74 1.87; Si 5.74 3.48 0.89; Si 0.26 2.20 1.72"}}, {"copies": 21, "per_nm²": 17.5, "each_further_copy_eV": {"rev-vdW-DF2": -0.08, "r²SCAN+rVV10": -0.02, "optB88-vdW": 0.07, "RPBE": 0.11, "range": "0.19 eV, of values near zero (0.15 eV without RPBE)", "signs": "differ"}, "mean_of_all_copies_eV": {"rev-vdW-DF2": -0.92, "r²SCAN+rVV10": -0.91, "optB88-vdW": -0.75, "RPBE": -0.65}, "in_rev-vdW-DF2": {"copies_by_their_bonds": {"Si to 1 Mo": 9, "Si to 7 Mo": 5, "Si to 3 Mo": 4, "Si to 4 Mo": 2, "Si to 6 Mo": 1}, "bonds_to_the_slab_Å": {"Si–Mo": "2.45 to 3.18"}, "to_the_nearest_other_copy_Å": "2.34 to 2.56", "contacts_of_bonding_length_between_copies": {"Si–Si": 33}, "mean_bader_charge_e": -0.12, "work_function_eV": 4.7, "largest_move_of_a_slab_atom_Å": 0.39, "the_last_copy_is_bonded": "Si to 1 Mo", "the_last_copy's_wavenumbers_cm-1": "208 233 279", "structure_Å": "Si 0.21 2.37 1.56; Si 1.88 4.97 3.02; Si 10.51 -0.03 2.82; Si 9.20 0.49 0.82; Si 2.61 6.27 0.84; Si 7.28 2.64 2.84; Si 6.72 7.83 0.99; Si 2.66 3.12 1.72; Si 5.81 3.36 0.87; Si -1.16 9.17 0.93; Si 4.00 6.18 2.78; Si 0.81 8.68 3.04; Si 5.96 4.81 2.85; Si 3.12 8.39 2.56; Si 0.31 10.80 1.98; Si 6.82 9.31 2.88; Si 2.10 0.74 1.66; Si -0.22 6.88 1.77; Si -3.92 5.58 1.69; Si -1.61 4.77 0.96; Si 9.70 2.26 2.54"}}], "denser_layers": "With 28 copies DFT's relaxations left no such layer: a copy rose out of contact with the slab (6 starts); one of the slab's atoms left its site (1 start). So the last row is where the search ended, and a real layer may saturate before or after it.", "unevenness": "In rev-vdW-DF2 these counts lie above patches of a thinner and a denser layer: 3 (0.42 eV a cell). Either the copies gather into islands, or the cell or the search missed a lower arrangement.", "whether_the_methods_agree_on_further_copies": {"margin_eV": 0.05, "on_each_member's_sign": {"agree": 7, "disagree": 1}, "on_each_pair's_order": {"agree": 24, "disagree": 0, "too_close_to_tell": 4}}, "run_times": ["a search for a fragment's layers with the learned potential PET-MAD (112 atoms): 1,533 s on 16 vCPUs (AMD EPYC).", "anneals by molecular dynamics, and relaxations with a learned potential, and not DFT, 9 runs (85 to 112 atoms): 89 to 151 s each on one shared H100.", "relaxations with a learned potential, and not DFT, 9 runs (85 to 112 atoms): 1 to 4 s each on one shared H100.", "rev-vdW-DF2 relaxation of a slab in our DFT code, 32 runs (84 to 112 atoms): 71 to 484 s each on 16 vCPUs (AMD EPYC, Intel Xeon).", "rev-vdW-DF2 single point on a slab in our DFT code, with a search for lower electronic states, 10 runs (84 to 105 atoms): 73 to 2,160 s each on 16 vCPUs (AMD EPYC, Intel Xeon).", "r²SCAN+rVV10 single point on a slab in our DFT code, with a search for lower electronic states, 9 runs (84 to 105 atoms): 189 to 1,031 s each on 16 vCPUs (AMD EPYC, Intel Xeon).", "optB88-vdW single point on a slab in our DFT code, with a search for lower electronic states, 9 runs (84 to 105 atoms): 69 to 266 s each on 16 vCPUs (AMD EPYC, Intel Xeon).", "RPBE single point on a slab in our DFT code, with a search for lower electronic states, 9 runs (84 to 105 atoms): 74 to 281 s each on 16 vCPUs (AMD EPYC, Intel Xeon).", "rev-vdW-DF2 force constants of an adsorbate by finite differences in our DFT code, 8 runs (85 to 105 atoms): 121 to 338 s each on 16 vCPUs (AMD EPYC, Intel Xeon)."]}